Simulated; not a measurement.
{"formula": "Cr6CoRh5", "space_group": "Immm", "property": "magnetic ground state among collinear orders", "method": {"name": "r²SCAN", "program": "dft", "known_error": "On metals of V to Ni other than oxides and halides in our tests, it told rightly whether a magnet has a net moment or is an antiferromagnet in 82 of 96, made strong magnets' net moments 14% too large on average, and gave moments to 13 of 22 that have no magnetic order. Its competing phases and elements may have used any of our builds. Put on one zero, their energies agreed within 0.13 meV per atom in nine of ten, but about one magnetic run in fifty ended in another state."}, "notes": ["The moments are spins alone, and a site's is that within a sphere whose radius is about 0.4 of its atom's shortest bond.", "A label such as Cr1 counts that element's sites, in the structure's order.", "r²SCAN puts the magnetic metals Cr, Fe and Co too low in energy beside many of their compounds, so one that has been made can seem unstable, most of all where that element is among its competing phases.", "Plain r²SCAN's moments in the antiferromagnetic metals that we tested were about right where the measured ones are large, but 1 to 2 μB too high where those are about 2 μB or less. Plain r²SCAN also gives moments, small or large, to many metals that have no magnetic order.", "r²SCAN's large moments on Cr made several metals' volumes over 5% too large in our tests."], "caution": "Some of these results are doubtful; see the notes after them.", "values": {"magnetic_order": "antiferromagnetic", "kind_of_order_is_decided_in_this_method": true, "net_moment_μB_per_formula_unit": 0.0, "site_moments_μB": {"Cr1": [2.76, -2.76], "Cr2": [2.86, -2.86], "Co": [1.47, -1.47], "Rh1": [0.07, -0.07], "Rh2": [0.04, -0.04]}, "list_of_orders": [{"order": "the ground state's order (spins opposed in all of the Co–Cr2 pairs at 2.56 Å, none of the Co–Cr1 pairs at 2.59 Å and all of the Cr2–Cr2 pairs at 2.84 Å)", "energy_meV_per_magnetic_atom": -55}, {"order": "spins opposed in none of the Co–Cr2 pairs at 2.56 Å, all of the Co–Cr1 pairs at 2.59 Å and all of the Cr2–Cr2 pairs at 2.84 Å", "energy_meV_per_magnetic_atom": -47}, {"order": "spins opposed in all of the Co–Cr2 pairs at 2.56 Å, none of the Co–Cr1 pairs at 2.59 Å and half of the Cr2–Cr2 pairs at 2.84 Å", "energy_meV_per_magnetic_atom": -4.0}, {"order": "spins opposed in all of the Co–Cr2 pairs at 2.56 Å, none of the Co–Cr1 pairs at 2.59 Å and none of the Cr2–Cr2 pairs at 2.84 Å", "energy_meV_per_magnetic_atom": 0}, {"order": "Co opposed to Cr (spins opposed in all of the Co–Cr2 pairs at 2.56 Å, all of the Co–Cr1 pairs at 2.59 Å and none of the Cr2–Cr2 pairs at 2.84 Å)", "energy_meV_per_magnetic_atom": 194}]}, "structure": {"cell": {"a": 3.827, "b": 7.33, "c": 11.418}, "sites": [["Cr", "4g", 0, 0.2451, 0], ["Cr", "8l", 0, 0.2539, 0.3358], ["Co", "2b", 0, 0.5, 0.5], ["Rh", "2c", 0.5, 0.5, 0], ["Rh", "4i", 0, 0, 0.1636], ["Rh", "4j", 0.5, 0, 0.3323]], "relaxed_in": "r²SCAN", "starting_structure": "a calculated one from the Alexandria database"}, "ground_state": {"method": "r²SCAN", "program": "dft", "energy_above_hull_meV_per_atom": 55}, "notes_on_the_results": {"notes": ["By their coarse meshes of k-points, the list's energies can be several meV off.", "Spins are opposed in all of the Co–Cr2 pairs at 2.60 Å and in none of the Co–Cr1 pairs at 2.62 Å. The spins form alternating (001) layers, 2.0 Å apart.", "This is the lowest state found from 35 collinear starts. The list's distances and energies, per Cr or Co atom, are from rougher runs with fewer k-points, on the structure relaxed from parallel spins. With the two compared states relaxed and with the full k-points, this state lies 64 meV per Cr or Co atom below the state that parallel spins led to. Some spins of a parallel start turned over by themselves, so there is no relaxed parallel state to compare with. The list leaves out further states, from +38 up."]}}